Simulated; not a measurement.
{"formula": "Pr2(HPO3)3·H2O", "space_group": "P2_1/c", "property": "point defect", "of": {"defect": "Zr on Pr's site", "site": ["Pr", "4e", 0.0903, 0.2129, 0.4619]}, "method": {"name": "HSE06 supercell at one k-point, with the atoms held where r²SCAN left them after a search in PBEsol, and corrected for its size", "program": "VASP 6.6.1, with our DFT code for the band gap and the permittivities, and pydefect 0.10.1 for the correction", "known_error": "Twenty donors' levels were 0.13 eV from measured ones on average, but the eight deeper than 0.1 eV were 0.3 off and the worst 1.2."}, "notes": ["Charges from +1 to −1 were calculated, in a supercell of 160 atoms whose images lie 12.6 Å apart. There, at one mean-value k-point, away from Γ, VASP relaxed eleven defect structures with PBEsol, and then, with r²SCAN, the best at each charge that the defect held. A relaxation stops, often at its first step in the second functional, once it is predicted to gain under 4 meV more in the first or 8 meV in the second, and that gain is counted. One that runs out of steps may have up to 50 meV left. The size correction (after Kumagai and Oba) uses a static permittivity of 6.5 to 7.5 by axis. Of two sites it is on the one that is lowest at a charge of +1, by 0.14 eV in PBEsol. Its other charges were started only there, and on another site its levels may differ.", "Where Zr has a partly filled d or f shell, its levels are less sure, since its structures and spins are r²SCAN's, and a hybrid too can misplace such a shell.", "Each charge's spin was chosen in PBEsol, at a k-point that splits degenerate levels, so a higher one may be the true one. Places off the site weren't searched at a charge of +1, and so small an ion may lie lower at one. Only the nearest neighbours are listed, so longer bonds may be left out.", "The remaining notes are on the crystal's structure and ground state.", "Pr is calculated as trivalent, with its 4f electrons held in the core, so their moment and levels are left out. Its PAW file is pslibrary's, regenerated with an added f projector that was set by agreement with VASP.", "The gap in r²SCAN is usually too narrow, but the 4f levels that are left out, above all Pr's and Tb's, can really lie inside a wide gap, and make the real one narrower still."], "caution": "Some of these results are doubtful; see the notes after them.", "structure": {"cell": {"a": 9.634, "b": 8.048, "c": 13.611, "beta": 113.51}, "sites": [["Pr", "4e", 0.0903, 0.2129, 0.4619], ["Pr", "4e", 0.317, 0.0791, 0.2676], ["H", "4e", 0.1439, 0.7453, 0.3339], ["H", "4e", 0.2784, 0.0713, 0.8298], ["H", "4e", 0.3053, 0.7294, 0.5213], ["H", "4e", 0.3603, 0.0307, 0.7515], ["H", "4e", 0.5026, 0.6077, 0.4794], ["P", "4e", 0.0446, 0.6159, 0.3289], ["P", "4e", 0.2678, 0.6953, 0.1001], ["P", "4e", 0.4447, 0.2489, 0.0542], ["O", "4e", 0.0571, 0.1682, 0.1142], ["O", "4e", 0.0609, 0.0885, 0.2895], ["O", "4e", 0.1398, 0.0362, 0.8797], ["O", "4e", 0.1444, 0.5641, 0.0446], ["O", "4e", 0.1924, 0.6718, 0.6435], ["O", "4e", 0.3362, 0.1894, 0.1052], ["O", "4e", 0.3447, 0.1165, 0.7973], ["O", "4e", 0.3431, 0.1557, 0.4529], ["O", "4e", 0.4115, 0.6185, 0.181], ["O", "4e", 0.4179, 0.6597, 0.8707]], "relaxed_in": "r²SCAN", "starting_structure": "a measured one from the Crystallography Open Database"}, "values": {"host_band_gap_eV": 7.43, "stable_charges": [1, 0, -1], "transition_levels": [{"charges": "+1/0", "above_valence_band_eV": 4.95, "below_conduction_band_eV": 2.48}, {"charges": "0/-1", "above_valence_band_eV": 6.57, "below_conduction_band_eV": 0.86}]}, "ground_state": {"method": "r²SCAN", "program": "our DFT code", "energy_above_hull_meV_per_atom": 29, "magnetic_order_without_4f_moments": "none"}, "notes_on_the_results": {"notes": ["VASP then ran HSE06 on three of the defect's structures and on the perfect cell, with the atoms held. Those are the states that were stable in r²SCAN or might become so, and the hybrid hasn't tested any other charge. The valence-band top is the perfect cell's highest level, moved by r²SCAN's step from its k-point to the true top, and the gap of 7.4 eV is HSE06's by our DFT code. The 4f electrons of Pr are held in the core, so any band edge, level or trapping that they would bring is left out.", "As the Fermi level rises through the gap, the defect's charge goes from +1 to 0, then −1. (+1/0) lies 4.95 eV above the valence-band top and 2.48 eV below the conduction-band bottom. (0/−1) lies 6.57 eV above the valence-band top and 0.86 eV below the conduction-band bottom.", "Counting from the valence-band top, the study from r²SCAN's energies, in the same gap, has (+1/0) at 5.07 eV; (0/−1) at 6.54 eV.", "At a charge of +1, it has 8 O at 2.14 to 2.58 Å, where Pr had 8 O at 2.42 to 2.69 Å. At a charge of 0, with one unpaired electron and 95% of the atoms' spin on one Zr, it has 7 O at 2.21 to 2.41 Å, where Pr had 8 O at 2.42 to 2.69 Å. At a charge of −1, with two unpaired electrons and 96% of the atoms' spin on one Zr, it has 7 O at 2.38 to 2.46 Å, where Pr had 8 O at 2.42 to 2.69 Å.", "In the study in r²SCAN, the last electron at a charge of −1 is bound hardly more deeply, if at all, than one that traps itself in the perfect crystal, which gains 0.98 eV with its self-interaction avoided. So it may belong or pass to the host, and that charge may not be stable. HSE06 often makes so wide a gap too narrow, by a few tenths of an eV or, in the widest, by over 2 eV, so levels may lie further from one edge or both than is given, and one just inside the true gap may be missed."]}, "run_times": {"this_property": ["Our DFT code, r²SCAN single point (80 atoms, 12 k-points): 16 s on 16 vCPUs (Intel Xeon).", "Our DFT code, HSE06 single point with band energies (80 atoms, 9 k-points, bands at 2 k-points): 4.7 min on 32 vCPUs (Intel Xeon).", "Our DFT code, r²SCAN single point with band energies (80 atoms, 24 k-points, bands at 4 k-points): 43 s on 16 vCPUs (Intel Xeon).", "Our DFT code, r²SCAN DFPT Γ-point phonons, permittivity and Born charges with their ground state (80 atoms, 12 k-points): 75 min on 16 vCPUs (AMD EPYC).", "pydefect, finite-size charge corrections, 12 runs: 2 to 3 s each on 4 vCPUs (AMD EPYC), summing to 34 s.", "Its runs, timed or not, include those on the perfect crystal, and the semilocal search for the defect's structures."]}}